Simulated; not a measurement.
{"formula": "NbS2Cl2", "space_group": "C2/m", "property": "the gap and the moments in a hybrid functional", "method": {"name": "a hybrid functional, starting from the crystal as relaxed in r²SCAN+rVV10", "program": "dft", "settings": {"hybrid": "r2SCANh"}, "run_in": "r²SCANh", "as_run": ["The DFT code calculated the crystal as relaxed in r²SCAN+rVV10, with no atom moved, in r²SCANh, which has 10% exact exchange at every range, with the rest of exchange and correlation from r²SCAN."], "in_general": "Bands and any moments are made self-consistent in the hybrid from the ground state's magnetic order, with atoms held and without spin–orbit coupling. The less a crystal screens, the more exact exchange it needs. In our tests against 125 nonmagnetic solids' measured gaps, HSE06 was mostly nearer where PBE0 gave under 5 eV, which averaged 0.5 too wide. PBE0 was nearer above. Beyond 6.5 eV both fell short. The DFT code gives the levels and the moments, and our own scripts find the band edges among them."}, "notes": ["The DFT code calculated the crystal as relaxed in r²SCAN+rVV10, with no atom moved, in r²SCANh, which has 10% exact exchange at every range, with the rest of exchange and correlation from r²SCAN."], "values": {"band_gap_by_r²SCANh_in_eV": 2.31}, "structure": {"cell": {"a": 6.258, "b": 11.107, "c": 6.666, "beta": 110.84}, "sites": [["Nb", "4g", 0, 0.129, 0], ["S", "4i", 0.1513, 0, 0.326], ["S", "4i", 0.3448, 0, 0.1413], ["Cl", "8j", 0.2235, 0.2075, 0.769]], "relaxed_in": "r²SCAN+rVV10", "starting_structure": "a measured one from the Crystallography Open Database"}, "notes_on_the_results": {"notes": ["Band gap (r²SCANh): 2.31 eV, direct, at the zone-boundary point k = (0, 1, 0.5). r²SCAN+rVV10's own gap is 1.64 eV, and direct. Here k is in the reciprocal axes of the conventional cell."]}, "run_times": {"this_calculation": ["r²SCANh single point with band energies (10 atoms, 45 k-points, bands at 5 k-points): 14 s on 16 vCPUs (Intel Xeon)."]}}